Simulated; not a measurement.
{"formula": "Cu2Mg11O13", "space_group": "C2/m", "property": "magnetic ground state among collinear orders", "method": {"name": "r²SCAN", "program": "dft", "known_error": "On insulators without a U in our tests, it told rightly whether a magnet has a net moment or is an antiferromagnet in 124 of 135, missed measured ordered moments by 0.4 μB on average, and gave an order to 9 of 22 that really have none. Its competing phases and elements may have used one too. Put on one zero, their energies agreed within 0.13 meV per atom in nine of ten, but about one magnetic run in fifty ended in another state."}, "notes": ["The moments are spins alone, and a site's is that within a sphere whose radius is about 0.4 of its atom's shortest bond.", "A label such as O3 counts that element's sites, in the structure's order."], "caution": "Some of these results are doubtful; see the notes after them.", "structure": {"cell": {"a": 38.923, "b": 4.165, "c": 3.002, "beta": 91.58}, "sites": [["Cu", "4i", 0.1537, 0, 0.1348], ["Mg", "2a", 0, 0, 0], ["Mg", "4i", 0.0764, 0, 0.0252], ["Mg", "4i", 0.231, 0, 0.2443], ["Mg", "4i", 0.3076, 0, 0.3008], ["Mg", "4i", 0.385, 0, 0.4298], ["Mg", "4i", 0.4617, 0, 0.4871], ["O", "2b", 0, 0.5, 0], ["O", "4i", 0.0382, 0, 0.5135], ["O", "4i", 0.1137, 0, 0.5236], ["O", "4i", 0.1937, 0, 0.7457], ["O", "4i", 0.2692, 0, 0.7585], ["O", "4i", 0.3463, 0, 0.8651], ["O", "4i", 0.4234, 0, 0.9716]], "relaxed_in": "r²SCAN", "starting_structure": "a calculated one from the Materials Project"}, "values": {"magnetic_order": "antiferromagnetic", "kind_of_order_is_decided_in_this_method": true, "net_moment_μB_per_formula_unit": 0.0, "site_moments_μB": {"Cu": [0.59, -0.59], "O3": [0.07, -0.07], "O4": [0.07, -0.07]}, "list_of_orders_from_another_structure_or_filling": [{"order": "parallel spins", "energy_meV_per_magnetic_atom": 0}, {"order": "spins opposed in none of the Cu–Cu pairs at 2.97 Å, none at 4.21 Å, none at 7.86 Å and all at 11.88 Å", "energy_meV_per_magnetic_atom": 0.0}, {"order": "spins opposed in none of the Cu–Cu pairs at 2.97 Å, none at 4.21 Å, all at 7.86 Å and all at 11.88 Å", "energy_meV_per_magnetic_atom": 0.3}, {"order": "spins opposed in none of the Cu–Cu pairs at 2.97 Å, none at 4.21 Å, all at 7.86 Å and none at 11.88 Å", "energy_meV_per_magnetic_atom": 0.4}, {"order": "the ground state's order (spins opposed in half of the Cu–Cu pairs at 2.97 Å, all at 4.21 Å, half at 7.86 Å and none at 11.88 Å)", "energy_meV_per_magnetic_atom": 80}]}, "ground_state": {"method": "r²SCAN", "program": "dft", "energy_above_hull_meV_per_atom": 29}, "notes_on_the_results": {"notes": ["By their coarse meshes of k-points, the list's energies can be several meV off.", "The runs in the list of orders had another structure, spin state or filling of the orbitals than the ground state, so their energies don't measure the coupling of its spins.", "The crystal's relaxation began in space group Immm with 26 atoms in the primitive cell, and didn't keep that symmetry.", "Spins are opposed in half of the Cu–Cu pairs at 3.00 Å and in all at 4.17 Å. The pairs that O bridges at over 140° are Cu–O–Cu at 4.17 Å (180°), all opposed.", "This is the lowest state found from 15 collinear starts. The list's distances and energies, per Cu, are from rougher runs with fewer k-points, on the structure to which parallel spins first relaxed. With the two compared states relaxed and with the full k-points, this state lies 66 meV per Cu below parallel spins. The list leaves out further states, from +12.1 up. In the list, the states at 0, 0.0, +0.3 and +0.4 are metals.", "This order ends lower than in the list, after a relaxation that strains the crystal by up to 3.4% and shifts atoms by up to 0.27 Å.", "Parallel spins gain 97 meV per Cu by a distortion that changes the crystal's symmetry, to which an opposed order led, and the comparison allows for that.", "Without a U, the gap in r²SCAN of a compound with moments on an open d shell can be several times too narrow."]}}